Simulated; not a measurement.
{"formula": "HfV6P4", "space_group": "P-6m2", "property": "plasma frequency and Fermi velocity", "method": {"name": "r²SCAN", "program": "The DFT code and BoltzTraP2 26.3.1", "known_error": "In our tests on 28 metals, its plasma frequencies missed the measured ones by 13% in the median and were mostly too high, most of all in the magnets Fe and FeSn, at 1.7 and 2.6 times the measured."}, "notes": ["BoltzTraP2 interpolated the bands from 315 irreducible k-points. The sums over the Fermi surface are at 300 K, without spin–orbit coupling. The plasma frequency is Drude's, unscreened. All electrons are taken to have one mean free path λ, which isn't calculated. Correlations that make electrons heavier are left out.", "These are the figures of the magnetic order that is given, and can change much with that order.", "The remaining notes are on the crystal's structure and ground state.", "r²SCAN can give a metal moments that are too large, or that the real one lacks, and can choose the wrong order."], "structure": {"cell": {"a": 7.248, "c": 3.271}, "sites": [["Hf", "1a", 0, 0, 0], ["V", "3j", 0.5323, 0.4677, 0], ["V", "3k", 0.2015, 0.7985, 0.5], ["P", "1c", "1/3", "2/3", 0], ["P", "3k", 0.8202, 0.1798, 0.5]], "relaxed_in": "r²SCAN", "starting_structure": "a calculated one, made by putting other elements into a structure from the Materials Project or the Crystallography Open Database and relaxing it with the learned potential PET-OMat"}, "values": {"plasma_frequency_eV": 2.09, "rms_fermi_velocity_1e5_m_per_s": 2.1, "resistivity_times_mean_free_path_1e-16_ohm_m2": 26.7, "lowest_plasma_frequency_eV": 1.83, "highest_plasma_frequency_eV": 2.53, "resistivity_times_mean_free_path_along_best_axis_1e-16_ohm_m2": 19.8, "resistivity_times_mean_free_path_along_worst_axis_1e-16_ohm_m2": 32.4, "spin_polarisation_of_current_percent": 7}, "ground_state": {"method": "r²SCAN", "program": "dft", "energy_above_hull_meV_per_atom": 59, "magnetic_order": "ferrimagnetic"}, "notes_on_the_results": {"notes": ["The plasma frequency is 1.83 eV in the ab plane and 2.53 along c, with a root mean square of 2.09.", "The resistivity times λ is 32.4 × 10⁻¹⁶ Ω m² in the ab plane and 19.8 along c, with a harmonic mean of 26.7.", "The mean plasma frequency is 1.53 eV for the majority spin and 1.43 eV for the minority spin, which add in squares. In these sums the two spins have 0.18 and 0.33 states per eV and atom, with root-mean-square velocities of 2.55 and 1.80 × 10⁵ m/s. With one relaxation time, the current's spin polarisation is 7%, in favour of the majority spin."]}, "run_times": {"this_property": ["r²SCAN single point with band energies, 5 runs (11 atoms, 735 k-points, spin-polarised): from 22 s (bands at 64 k-points) to 36 s (bands at 320 k-points) on 16 vCPUs (AMD EPYC), summing to 2.4 min.", "BoltzTraP2, band interpolation and Boltzmann transport, 3 runs (11 atoms): from 5 s (12 bands, 64 irreducible k-points) to 7 s (13 bands, 315 irreducible k-points) on 4 vCPUs (AMD EPYC), summing to 18 s.", "Together these used 39 vCPU-minutes."]}}